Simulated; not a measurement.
{"formula": "LuBiCd2O6", "space_group": "R-3", "property": "Bader charges", "method": {"name": "r²SCAN, with Bader's analysis of the density", "program": "our DFT code", "known_error": "In our tests on over 100 crystals, our DFT code's and VASP's mean charges of an element differed by 0.01 e in the median, and by about 0.3 e at most, in perchlorates, where our DFT code's match a calculation with all the electrons."}, "notes": ["A Bader charge is not an oxidation state: in a salt it's usually smaller, and in an alloy it also counts how the atoms share the space.", "Our own script averages the atoms' charges, and gives any maximum of the density on a bond between two like atoms of a non-metal or metalloid to those atoms.", "The values leave out spin–orbit coupling.", "The remaining notes are on the crystal's structure and ground state.", "The gap of an oxide of Zn, Cd, In or tetravalent Sn in r²SCAN is often half the real one.", "With spin–orbit coupling a gap in r²SCAN is usually too narrow, so it needn't be nearer the real one than the gap without."], "values": {"mean_charges_e": {"Lu": 2.24, "Bi": 2.64, "Cd": 1.29, "O": -1.24}, "mean_basin_volumes_Å3": {"Lu": 11.7, "Bi": 12.2, "Cd": 15.5, "O": 13.6}}, "structure": {"cell": {"a": 5.702, "c": 14.516}, "sites": [["Lu", "3a", 0, 0, 0], ["Bi", "3b", 0, 0, 0.5], ["Cd", "6c", 0, 0, 0.2706], ["O", "18f", 0.0196, 0.3909, 0.2527]], "relaxed_in": "r²SCAN", "starting_structure": "a calculated one, made by putting other elements into a structure from the Materials Project or the Crystallography Open Database and relaxing it with the learned potential PET-OMat"}, "ground_state": {"method": "r²SCAN", "program": "our DFT code", "energy_above_hull_meV_per_atom": 14, "magnetic_order": "none"}, "notes_on_the_results": {"notes": ["The remaining notes are on the crystal's structure and ground state.", "The crystal lies 14 meV per atom above another structure of this formula, one built by analogy with a form of Ca₂LuBiO₆, in space group P2_1/c."]}, "run_times": {"this_property": ["Our DFT code, r²SCAN single point with Bader charges (10 atoms, 7×7×7 k-mesh): 16 s on 4 vCPUs (Intel Xeon)."]}}